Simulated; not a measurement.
{"formula": "Ti2Pd3", "space_group": "Cmcm", "property": "surface energy and work function", "of": {"face": "(0 0 1)", "termination": "Ti2Pd3, with Ti2Pd3 at 2.30 Å beneath it as cut"}, "method": {"name": "r²SCAN on a slab", "program": "dft", "known_error": "In our r²SCAN tests, work functions were 0.2 eV too low on average and up to 0.7 (37 faces of 16 crystals), and five elements' mean surface energies within 21% of measurement; compounds' are untested."}, "notes": ["The surface stress is rough: in our test on one face of a metal, it went from 0.8 to 1.9 N/m with the mesh and the thickness.", "The slab is bare and stoichiometric. A learned potential (PET-OMat) chose its cut and starting positions, from which r²SCAN relaxed it. A reconstruction may have been missed, and no other thickness was tried."], "structure": {"cell": {"a": 14.292, "b": 4.689, "c": 4.599}, "sites": [["Ti", "8g", 0.108, 0.2304, 0.25], ["Pd", "4c", 0, 0.704, 0.25], ["Pd", "8g", 0.1946, 0.7192, 0.25]], "relaxed_in": "r²SCAN", "starting_structure": "a measured one from the Crystallography Open Database", "slab": {"atoms": 30, "thickness_A": 13.8, "surface_cell": {"a": 4.69, "b": 7.52, "gamma": 71.8}}}, "values": {"surface_energy_J_per_m2": 1.68, "work_function_eV": 4.31, "tensile_surface_stress_averaged_over_directions_N_per_m": 1.8, "outer_atoms_move_out_from_slab_middle_A": {"Ti": -0.04, "Pd": {"least": -0.22, "greatest": -0.05}}}, "ground_state": {"method": "r²SCAN", "program": "dft", "energy_above_hull_meV_per_atom": 0, "magnetic_order": "none"}, "notes_on_the_results": {"notes": ["The cut breaks 23.9 Ti–Pd (2.62 to 2.79 Å), 14.9 Pd–Pd (2.81 to 3.08 Å) and 9.0 Ti–Ti (3.16 to 3.42 Å) bonds per nm², for the two new faces together."]}, "run_times": {"this_property": ["The learned potential PET-OMat, screening and relaxations of candidate slabs, 3 runs (at most 112 atoms): from 29 s (1 face) to 2.4 min (14 faces) on 16 vCPUs (Intel Xeon), summing to 3.4 min.", "r²SCAN relaxation in a fixed cell, 4 runs (cell with vacuum): from 57 s (20 atoms, 64 k-points, 4 steps) to 2.9 min (30 atoms, 40 k-points, 5 steps) on 16 vCPUs, summing to 8.4 min.", "r²SCAN single point, 7 runs: from 18 s (10 atoms, 2,160 k-points) to 2.0 min (30 atoms, 96 k-points, cell with vacuum) on 16 vCPUs, summing to 6.4 min.", "Together these used 4.9 vCPU-hours.", "These runs were for 4 cuts of its faces together."]}}